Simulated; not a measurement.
{"series": "A free film of a compound in the phase cubic (Fm-3m) with (111) faces, 5 layers of cations thick, at its crystal's own lattice, with 2 × (O replaced by 2 F) on each face of the cell", "what_changes": "the compound", "about": "These values are gathered from the members' own records, and the series may have further members that aren't given here. A pair of members is compared in the methods that have both. The methods disagree on it if two put it in opposite orders, each by more than any stated margin, and it's otherwise too close to tell if one is within that margin. Signs are counted likewise. A percentage is null where the mean size is within the margin. Agreement between methods doesn't show that they're right.", "quantities": [{"quantity": "the film's energy over the compound's usual crystal, against free HF and H2O at 0 K, in meV per cation", "methods_and_checks": ["Single points, in VASP unless another code is named, on r²SCAN+rVV10 structures that the learned potential PET-MAD searched, at 0 K with static nuclei. One-shot HSE06 is HSE06's energy and levels on r²SCAN+rVV10's orbitals, without self-consistency. It hasn't been checked against measurements. A search with twice the effort, from another seed, found a lower form, by over 0.02 J/m², in 3 of 34 films with an ending or moved ions that keep their phase. The largest gain was 0.09 J/m², or 8% of their mean surface energy. The records give the forms so found, but a film with no such start may have missed as much."], "members": [{"member": "HfO2", "note": "It has left its phase, as it was cut.", "r²SCAN+rVV10": 80.0, "r²SCAN": 26.7, "PBEsol": 52.5, "LDA": 66.7, "one-shot HSE06": 25.4}, {"member": "ZrO2", "note": "It has left its phase, as it was cut, and its middle fits the tetragonal (P4₂/nmc) crystal.", "r²SCAN+rVV10": 12.0, "r²SCAN": -28.4, "PBEsol": 0.9, "LDA": 4.8, "one-shot HSE06": -7.6}], "agreement": {"margin": 3.0, "all methods": {"on_each_member's_sign": {"agree": 1, "disagree": 1}, "on_each_pair's_order": {"agree": 1, "disagree": 0}}, "r²SCAN against r²SCAN+rVV10": {"on_each_member's_sign": {"agree": 1, "disagree": 1}, "on_each_pair's_order": {"agree": 1, "disagree": 0}, "mean_difference": -46.8, "mean_absolute_difference_as_percent_of_the_mean_size": 101.8, "mean_absolute_difference_in_changes_between_members_as_percent_of_their_mean_size": 19.0}, "PBEsol against r²SCAN+rVV10": {"on_each_member's_sign": {"agree": 1, "disagree": 0, "too_close_to_tell": 1}, "on_each_pair's_order": {"agree": 1, "disagree": 0}, "mean_difference": -19.3, "mean_absolute_difference_as_percent_of_the_mean_size": 42.0, "mean_absolute_difference_in_changes_between_members_as_percent_of_their_mean_size": 24.1}, "LDA against r²SCAN+rVV10": {"on_each_member's_sign": {"agree": 2, "disagree": 0}, "on_each_pair's_order": {"agree": 1, "disagree": 0}, "mean_difference": -10.2, "mean_absolute_difference_as_percent_of_the_mean_size": 22.3, "mean_absolute_difference_in_changes_between_members_as_percent_of_their_mean_size": 9.0}, "one-shot HSE06 against r²SCAN+rVV10": {"on_each_member's_sign": {"agree": 1, "disagree": 1}, "on_each_pair's_order": {"agree": 1, "disagree": 0}, "mean_difference": -37.1, "mean_absolute_difference_as_percent_of_the_mean_size": 80.7, "mean_absolute_difference_in_changes_between_members_as_percent_of_their_mean_size": 51.5}}}, {"quantity": "the film's gap, in eV", "methods_and_checks": ["Single points, in VASP unless another code is named, on r²SCAN+rVV10 structures that the learned potential PET-MAD searched, at 0 K with static nuclei. One-shot HSE06 is HSE06's energy and levels on r²SCAN+rVV10's orbitals, without self-consistency. The crystals' ionisation energies in HSE06, one-shot or self-consistent, against 9 from photoemission on oxides and GaN: 7% off on average (our mark is 10%), and 3 are too large in size; the changes between them are 71% off (mark 50%), and 24 of 27 go the right way. This missed our marks. A search with twice the effort, from another seed, found a lower form, by over 0.02 J/m², in 3 of 34 films with an ending or moved ions that keep their phase. The largest gain was 0.09 J/m², or 8% of their mean surface energy. The records give the forms so found, but a film with no such start may have missed as much. One-shot gaps are wider than self-consistent ones by 10% in TiO2, 32% in CeO2, and within 5% of them in our other compounds that had both."], "members": [{"member": "HfO2", "note": "It has left its phase, as it was cut.", "r²SCAN+rVV10": 5.43, "one-shot HSE06": 6.69}, {"member": "ZrO2", "note": "It has left its phase, as it was cut, and its middle fits the tetragonal (P4₂/nmc) crystal.", "r²SCAN+rVV10": 4.81, "one-shot HSE06": 6.04}], "agreement": {"margin": 0.05, "one-shot HSE06 against r²SCAN+rVV10": {"on_each_member's_sign": {"agree": 2, "disagree": 0}, "on_each_pair's_order": {"agree": 1, "disagree": 0}, "mean_difference": 1.25, "mean_absolute_difference_as_percent_of_the_mean_size": 24.3, "mean_absolute_difference_in_changes_between_members_as_percent_of_their_mean_size": 4.8}}}, {"quantity": "the energy of the change from the bare film, against free HF and H2O at 0 K, in eV for each (O replaced by 2 F)", "methods_and_checks": ["Single points, in VASP unless another code is named, on r²SCAN+rVV10 structures that the learned potential PET-MAD searched, at 0 K with static nuclei. One-shot HSE06 is HSE06's energy and levels on r²SCAN+rVV10's orbitals, without self-consistency. It hasn't been checked against measurements. A search with twice the effort, from another seed, found a lower form, by over 0.02 J/m², in 3 of 34 films with an ending or moved ions that keep their phase. The largest gain was 0.09 J/m², or 8% of their mean surface energy. The records give the forms so found, but a film with no such start may have missed as much."], "members": [{"member": "HfO2", "note": "It has left its phase, as it was cut.", "r²SCAN+rVV10": -2.462, "r²SCAN": -2.527, "PBEsol": -2.185, "LDA": -2.281, "one-shot HSE06": -2.41}, {"member": "ZrO2", "note": "It has left its phase, as it was cut, and its middle fits the tetragonal (P4₂/nmc) crystal.", "r²SCAN+rVV10": -2.406, "r²SCAN": -2.427, "PBEsol": -2.136, "LDA": -2.212, "one-shot HSE06": -2.258}], "agreement": {"margin": 0.03, "all methods": {"on_each_member's_sign": {"agree": 2, "disagree": 0}, "on_each_pair's_order": {"agree": 1, "disagree": 0}}, "r²SCAN against r²SCAN+rVV10": {"on_each_member's_sign": {"agree": 2, "disagree": 0}, "on_each_pair's_order": {"agree": 1, "disagree": 0}, "mean_difference": -0.043, "mean_absolute_difference_as_percent_of_the_mean_size": 1.8, "mean_absolute_difference_in_changes_between_members_as_percent_of_their_mean_size": 78.6}, "PBEsol against r²SCAN+rVV10": {"on_each_member's_sign": {"agree": 2, "disagree": 0}, "on_each_pair's_order": {"agree": 1, "disagree": 0}, "mean_difference": 0.274, "mean_absolute_difference_as_percent_of_the_mean_size": 11.2, "mean_absolute_difference_in_changes_between_members_as_percent_of_their_mean_size": 12.5}, "LDA against r²SCAN+rVV10": {"on_each_member's_sign": {"agree": 2, "disagree": 0}, "on_each_pair's_order": {"agree": 1, "disagree": 0}, "mean_difference": 0.188, "mean_absolute_difference_as_percent_of_the_mean_size": 7.7, "mean_absolute_difference_in_changes_between_members_as_percent_of_their_mean_size": 23.2}, "one-shot HSE06 against r²SCAN+rVV10": {"on_each_member's_sign": {"agree": 2, "disagree": 0}, "on_each_pair's_order": {"agree": 1, "disagree": 0}, "mean_difference": 0.1, "mean_absolute_difference_as_percent_of_the_mean_size": 4.1, "mean_absolute_difference_in_changes_between_members_as_percent_of_their_mean_size": 171.4}}}]}